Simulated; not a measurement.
{"formula": "Pd5Sb", "space_group": "C2/m", "property": "optical response and colour of a metal", "method": {"name": "r²SCAN", "program": "dft", "known_error": "In our tests on 21 metals, its reflectance near 633 nm missed the measured one by 4 percentage points in the median, but by 19 to 28 in copper, TiN and AuAl₂, and in an earlier test by 38 in VN."}, "notes": ["The spectrum is that of independent particles, without local fields or spin–orbit coupling. The free electrons' damping isn't calculated, but taken as 0.1 eV. The transitions between bands are smeared by 0.1 eV, and their lifetimes, which would smooth peaks and dips, are left out.", "A reflectance is a flat surface's at normal incidence, and the colour is that of its mirror reflection in daylight. They and ε are means over polarisations. The film is free-standing and has that mean ε, and the sunlight is AM1.5G. The sphere is far smaller than the wavelength, and a value for a range is a mean over photon energy.", "The lowest plasmon is taken as the first energy at which ε₁ rises through zero with an ε₂ under 2, or under 5 if that zero is sharp."], "caution": "The crystal's structure or ground state is in some doubt; see the notes after the results.", "values": {"unscreened_plasma_energy_of_free_electrons_eV": 4.85, "least_unscreened_plasma_energy_over_polarisations_eV": 4.42, "polarisation_of_plasmon_and_onset": "in the direction in which the crystal conducts best", "lowest_plasmon_eV": null, "interband_onset_eV": null, "reflectance_percent": {"450 nm": 58, "550 nm": 62, "633 nm": 65, "650 nm": 65}, "permittivity_at_633_nm": {"ε1": -9.8, "ε2": 20}, "interband_ε2": {"0.5 eV": 75, "0.75 eV": 59, "1 eV": 48, "1.25 eV": 37, "1.5 eV": 28, "2 eV": 19, "3 eV": 9.8, "5 eV": 6.1}, "plasmonic_quality_−ε1/ε2_at_633_nm": 0.48, "colour_CIELAB": {"L*": 83, "a*": 1, "b*": 4, "C*": 4}, "sunlight_absorbed_by_an_opaque_piece_percent": 33, "daylight_through_a_10_nm_film_percent": 24, "width_of_hyperbolic_range_eV": 0.0, "absorption_of_a_small_sphere_in_water_um2_per_um3": {"400 to 700 nm": 19, "700 to 1350 nm": 4.0}, "mean_interband_ε2_from_800_to_2500_nm": 48}, "structure": {"cell": {"a": 8.695, "b": 4.061, "c": 5.588, "beta": 107.38}, "sites": [["Pd", "2a", 0, 0, 0], ["Pd", "4i", 0.3328, 0, 0.6681], ["Pd", "4i", 0.334, 0, 0.1657], ["Sb", "2c", 0, 0, 0.5]], "relaxed_in": "r²SCAN", "starting_structure": "a calculated one from the Alexandria database"}, "ground_state": {"method": "r²SCAN", "program": "dft", "energy_above_hull_meV_per_atom": 11, "magnetic_order": "none"}, "notes_on_the_results": {"notes": ["The free electrons' plasma energy is 4.85 eV (5.3 at 17° from a, 4.8 along b and 4.4 at 35° from c). The plasmon is given for light polarised in the direction in which the crystal conducts best. That polarisation's ε₁ first rises through zero at 7.07 eV, but with an ε₂ of 4.0 that is too damped to count as a plasmon. With such a loss a zero counts only if its width is under a fifth of its energy, and this one's width is more than that energy. That polarisation has no plasmon up to 24 eV.", "For light polarised in the direction in which the crystal conducts best, the ε₂ of the transitions between bands is already over 1 at 0.3 eV, the lowest energy that is looked at, so no onset is given.", "At 633 nm, depending on the polarisation, the reflectance runs from 63 to 68%, a contrast of 4 points by the unrounded values.", "The absorption of a small sphere of it in water has no strong, clear peak between 0.5 and 5 eV, but rises to 72 μm² per μm³ by 5 eV. The sphere's plasmon needs ε₁ near −3.5 and a small ε₂.", "From 7.01 eV to 8 eV, the highest that is looked at, ε₁ is negative for one polarisation and positive for another, and that is the widest of several such stretches. But to count as hyperbolic it has to be larger in size than ε₂ in both, and no such range is 0.05 eV wide. Within that stretch it comes nearest at 7.80 eV, where ε is −0.20 + 3.7i at 5° from c and 0.28 + 3.5i nearly perpendicular to the bc plane.", "The remaining notes are on the crystal's structure and ground state.", "The crystal lies 11 meV per atom above another structure of this formula, one built by analogy with a form of Pd₅As, in space group C2/m too but with its atoms arranged differently."]}, "run_times": {"this_property": ["r²SCAN single point with independent-particle optics (6 atoms, 648 k-points, 324-point k-mesh for the optics, 108 bands, k·p interpolation between the k-points): 2.0 min on 4 vCPUs (AMD EPYC)."]}}